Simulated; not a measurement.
{"formula": "Mn3Pt", "space_group": "I4/mmm", "property": "magnetic ground state among collinear orders", "method": {"name": "r²SCAN", "program": "dft", "known_error": "On metals of V to Ni other than oxides and halides in our tests, it told rightly whether a magnet has a net moment or is an antiferromagnet in 82 of 96, made strong magnets' net moments 14% too large on average, and gave moments to 13 of 22 that have no magnetic order. Its competing phases and elements may have used one too. Put on one zero, their energies agreed within 0.13 meV per atom in nine of ten, but about one magnetic run in fifty ended in another state."}, "notes": ["The moments are spins alone, and a site's is that within a sphere whose radius is about 0.4 of its atom's shortest bond.", "A label such as Mn1 counts that element's sites, in the structure's order.", "The values with spin–orbit coupling rest on a further run, with no atom moved and the spins started along c. All the others leave it out.", "r²SCAN can give a metal moments that are too large, or that the real one lacks, and can choose the wrong order.", "r²SCAN's large moments on Mn made several metals' volumes over 5% too large in our tests."], "caution": "Some of these results are doubtful; see the notes after them.", "values": {"magnetic_order": "antiferromagnetic", "kind_of_order_is_decided_in_this_method": true, "net_moment_μB_per_formula_unit": 0.0, "site_moments_μB": {"Mn1": [3.77, -3.77], "Mn2": [3.9, -3.9]}, "with_spin_orbit": {"sizes_of_spin_moments_μB": {"Mn": {"from": 3.77, "to": 3.9}}}, "without_it_on_the_same_k_points": {"sizes_of_spin_moments_μB": {"Mn": {"from": 3.77, "to": 3.91}}}, "list_of_orders": [{"order": "the ground state's order (spins opposed in 3/4 of the Mn1–Mn2 pairs at 2.73 Å, half of the Mn2–Mn2 pairs at 2.77 Å and half at 3.82 Å)", "energy_meV_per_magnetic_atom": -341}, {"order": "spins opposed in half of the Mn1–Mn2 pairs at 2.73 Å, all of the Mn2–Mn2 pairs at 2.77 Å and all at 3.82 Å", "energy_meV_per_magnetic_atom": -330}, {"order": "spins opposed in all of the Mn1–Mn2 pairs at 2.73 Å, none of the Mn2–Mn2 pairs at 2.77 Å and none at 3.82 Å", "energy_meV_per_magnetic_atom": -305}, {"order": "parallel spins", "energy_meV_per_magnetic_atom": 0}]}, "structure": {"cell": {"a": 3.914, "c": 7.632}, "sites": [["Mn", "2a", 0, 0, 0], ["Mn", "4d", 0, 0.5, 0.25], ["Pt", "2b", 0, 0, 0.5]], "relaxed_in": "r²SCAN", "starting_structure": "a calculated one from the Alexandria database"}, "ground_state": {"method": "r²SCAN", "program": "dft", "energy_above_hull_meV_per_atom": 0}, "notes_on_the_results": {"notes": ["By their coarse meshes of k-points, the list's energies can be several meV off.", "Spins are opposed in 3/4 of the Mn1–Mn2 pairs at 2.73 Å and in half of the Mn2–Mn2 pairs at 2.77 Å.", "This is the lowest state found from 15 collinear starts. The list's distances and energies, per Mn, are from rougher runs with fewer k-points, on one structure close to the final one. With the two compared states relaxed and with the full k-points, this state lies 210 meV per Mn below parallel spins. The list leaves out further states, from −267 up.", "By our own fit to the orders' energies, the couplings compete. So a non-collinear order, which this search leaves out, is likely to be lower.", "In its magnetic order, a distortion strains the crystal by up to 2.6% and shifts atoms by up to 0.05 Å, which is averaged out in the structure that is given."]}}